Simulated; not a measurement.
{"formula": "Rh2PdCu9", "space_group": "P4/mmm", "property": "optical response and colour of a metal", "method": {"name": "r²SCAN", "program": "dft", "known_error": "In our tests on 21 metals, its reflectance near 633 nm missed the measured one by 4 percentage points in the median, but by 19 to 28 in copper, TiN and AuAl₂, and in an earlier test by 38 in VN."}, "notes": ["The spectrum is that of independent particles, without local fields or spin–orbit coupling. The free electrons' damping isn't calculated, but taken as 0.1 eV. The transitions between bands are smeared by 0.1 eV, and their lifetimes, which would smooth peaks and dips, are left out.", "A reflectance is a flat surface's at normal incidence, and the colour is that of its mirror reflection in daylight. They and ε are means over polarisations. The film is free-standing and has that mean ε, and the sunlight is AM1.5G. The sphere is far smaller than the wavelength, and a value for a range is a mean over photon energy.", "r²SCAN puts the filled d bands of Cu too high, so any transitions from them begin too low, in a true metal by some tenths of an eV.", "The lowest plasmon is taken as the first energy at which ε₁ rises through zero with an ε₂ under 2, or under 5 if that zero is sharp."], "values": {"unscreened_plasma_energy_of_free_electrons_eV": 5.07, "least_unscreened_plasma_energy_over_polarisations_eV": 5.0, "polarisation_of_plasmon_and_onset": "none, as they are those of the mean ε", "lowest_plasmon_eV": null, "interband_onset_eV": null, "reflectance_percent": {"450 nm": 56, "550 nm": 60, "633 nm": 64, "650 nm": 64}, "permittivity_at_633_nm": {"ε1": -9.0, "ε2": 19}, "interband_ε2": {"0.5 eV": 67, "0.75 eV": 42, "1 eV": 31, "1.25 eV": 26, "1.5 eV": 23, "2 eV": 18, "3 eV": 12, "5 eV": 5.9}, "plasmonic_quality_−ε1/ε2_at_633_nm": 0.48, "colour_CIELAB": {"L*": 82, "a*": 1, "b*": 4, "C*": 4}, "sunlight_absorbed_by_an_opaque_piece_percent": 33, "daylight_through_a_10_nm_film_percent": 25, "width_of_hyperbolic_range_eV": 0.0, "absorption_of_a_small_sphere_in_water_um2_per_um3": {"400 to 700 nm": 17, "700 to 1350 nm": 4.7}, "mean_interband_ε2_from_800_to_2500_nm": 34}, "structure": {"cell": {"a": 3.653, "c": 10.988}, "sites": [["Rh", "2g", 0, 0, 0.3347], ["Pd", "1a", 0, 0, 0], ["Cu", "1c", 0.5, 0.5, 0], ["Cu", "2e", 0, 0.5, 0.5], ["Cu", "2h", 0.5, 0.5, 0.3334], ["Cu", "4i", 0, 0.5, 0.1684]], "relaxed_in": "r²SCAN", "starting_structure": "a calculated one from the Alexandria database"}, "ground_state": {"method": "r²SCAN", "program": "dft", "energy_above_hull_meV_per_atom": 32, "magnetic_order": "none"}, "notes_on_the_results": {"notes": ["The free electrons' plasma energy is 5.07 eV (5.1 across c and 5.0 along c). The mean ε₁ first rises through zero at 8.10 eV, but with an ε₂ of 2.7 that is too damped to count as a plasmon. With such a loss a zero counts only if its width is under a fifth of its energy, and this one's width is 4.50 eV. The mean ε has no plasmon up to 24 eV.", "Up to 8 eV, the mean ε₂ of the transitions between bands has a local peak of 6.2 at 5.1 eV. It is already over 1 at 0.3 eV, the lowest energy that is looked at, so no onset is given.", "Between 0.5 and 5 eV, a small sphere of it in water absorbs with its most prominent peak at 4.60 eV, where its cross-section for each volume is 88 μm² per μm³ and ε is −1.9 + 5.1i. The sphere's plasmon needs ε₁ near −3.5 and a small ε₂."]}, "run_times": {"this_property": ["r²SCAN single point with independent-particle optics (12 atoms, 392 k-points, 176 bands, k·p interpolation between the k-points): 3.0 min on 4 vCPUs (Intel Xeon)."]}}